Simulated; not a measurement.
{"step": "H2O* + Br* → HBr* + OH*", "face": "Mo₃Si(110)", "about": "Part of a network of reactions for the thermal atomic layer deposition of Mo3Si on itself. The slab was cut from the crystal at rev-vdW-DF2's lattice (a = 4.891 Å), and is 6.7 Å thick, with its lowest 44% of atoms held and Si outermost. In rev-vdW-DF2 it had the lowest surface energy of 15 endings of 5 low-index faces that aren't polar, each in its smallest cell, at chemical potentials midway between those of the film's equilibria with its two neighbouring solids. In rev-vdW-DF2's tests of this slab with Cl, CO and an adatom, a finer k-mesh than the energies' moved an energy of adsorption by up to 0.008 eV (0.5%), a wider cell (where the site was the same) by 0.005 eV (0.3%), and more held layers by 0.05 eV (3.1%), where the percentages are of those energies' mean size.", "method": "Plane-wave PAW DFT in our DFT code. rev-vdW-DF2 made the structures and vibrations, from starts that learned potentials proposed, and r²SCAN+rVV10, optB88-vdW and RPBE are single points on those structures. optB88-vdW is close kin to rev-vdW-DF2, so their agreement shows little, and RPBE has no dispersion, so it binds large fragments too weakly. A star marks what is adsorbed. Each fragment is alone in its cell on a clean face, where a film that grows is crowded and rough. Energies are electronic, with no zero-point energy unless they say so. The slab is Mo48Si24, with its lowest 32 atoms held, in a cell of 1.35 nm² by 22.5 Å, with a dipole correction. Its k-mesh is 2×2 shifted for structures and 3×3 shifted for energies, which are extrapolated from a Gaussian smearing of 0.2 eV. Each energy had a search for lower electronic states. rev-vdW-DF2's also tested for a magnet, and the other methods have spin only where it found one. Wavenumbers are with the slab held still, so by the reduced mass the stretch of a bond to one of its atoms is too low, by up to about half where that atom is much the lighter. Reactants and products are each at their lowest found, and apart, from runs that aren't among those timed here. Atoms count as bonded within 1.22 times the sum of their covalent radii plus 0.1 Å, and hollows of different stacking aren't told apart.", "search": "The learned potential PET-MAD began 18 scans and 40 guesses with the bonds half made, and refined the lowest, which it also tried at 24 other places. Another learned potential climbed from 32 copies of the lowest tops. DFT tried 5 of the lowest paths, and a lower one may exist. Moves between sites and conformers are taken to be faster than the step. One calculator jumped between all these structures, which is the likely cause of any warning on its trajectory's energy.", "known_errors": ["Against 15 barriers of small molecules on Ru, Rh, Ir and NiAl, derived from measurements (three are those of functionals that match molecular beams, one of them RPBE), the mean absolute error was 0.41 eV (46% of the mean size) in rev-vdW-DF2, 0.50 (55%) in r²SCAN+rVV10, 0.35 (39%) in optB88-vdW and 0.16 (18%) in RPBE. On average rev-vdW-DF2 put the 7 from the gas 0.56 eV (77%) too low, the 5 splittings on the surface 0.29 eV (31%) too low and the 3 recombinations 0.28 eV (22%) too high. In rev-vdW-DF2, 29 differences between them of over 0.2 eV (0.87 on average) were 58% off, and 86% had the right sign. So rev-vdW-DF2 missed our pass mark (0.2 eV and 25%, with differences under 50% off and 85% right in sign). RPBE met it. Trends between faces are barely tested. No measured case had a halogen, a precursor or a large ligand, or was on Mo or a silicide.", "A random 162 steps were searched again on PET-MAD alone, about three times as hard and from another seed. In rev-vdW-DF2 its top was over 0.1 eV lower (about 14% of a typical barrier) in 24, and that much higher in 11. Only 10 of the lower ones were converged saddles that lead to the products, and those were at most 0.5 eV lower.", "As a test of the program alone, VASP made r²SCAN+rVV10 single points on the same structures for 1099 steps of smaller fragments without spin. Its barriers differed from our DFT code's by a mean 0.004 eV (0.6% of their mean size), and by at most 0.03."], "outcome": "The top is a saddle that was converged on DFT's forces, with a negative curvature along its mode. DFT relaxations from its two sides gave the structures before and after it. Those could stop at 0.05 eV/Å, so either may be a shelf and no true minimum.", "top_above_the_reactants_eV": {"rev-vdW-DF2": 0.73, "r²SCAN+rVV10": 0.75, "optB88-vdW": 0.72, "RPBE": 0.81, "range": "0.09 eV, 12% of their mean size (0.03 eV without RPBE)"}, "reaction_energy_eV": {"rev-vdW-DF2": 0.7, "r²SCAN+rVV10": 0.75, "optB88-vdW": 0.67, "RPBE": 0.62, "range": "0.13 eV, 19% of their mean size (0.08 eV without RPBE)", "signs": "agree"}, "rates": {"about": "By transition-state theory, at kT/h over the highest in free energy of the top and the two sides, with no tunnelling, diffusion or count of equivalent paths. Where two fragments meet, a constant is per site, and is to be multiplied by both coverages. The adsorbate's atoms vibrate harmonically on a rigid slab, with imaginary modes and those under 50 cm⁻¹ raised to that, which understates the entropy of what is loosely bound.", "°C": [200, 300, 400], "forward": {"rev-vdW-DF2_zero_point_change_to_the_top_eV": -0.12, "rev-vdW-DF2_prefactor_over_the_top_at_300_°C_per_s": "3.4e+12", "log10_rate_constant_per_s": {"rev-vdW-DF2": [6.0, 7.1, 8.0], "r²SCAN+rVV10": [5.8, 7.0, 7.8], "optB88-vdW": [6.1, 7.3, 8.1], "RPBE": [5.2, 6.5, 7.4], "range": [0.9, 0.8, 0.7], "range_without_RPBE": [0.3, 0.3, 0.3]}}, "backward": {"rev-vdW-DF2_zero_point_change_to_the_top_eV": 0.01, "rev-vdW-DF2_prefactor_over_the_top_at_300_°C_per_s": "9.8e+11", "log10_rate_constant_per_s": {"rev-vdW-DF2": [11.5, 11.6, 11.7], "r²SCAN+rVV10": [11.9, 11.9, 11.9], "optB88-vdW": [11.3, 11.4, 11.5], "RPBE": [9.8, 10.2, 10.5], "range": [2.1, 1.7, 1.4], "range_without_RPBE": [0.6, 0.5, 0.4]}}}, "in_rev-vdW-DF2": {"apart": {"H2O*": "O to 1 Mo", "Br*": "Br to 1 Mo and 1 Si", "HBr*": "Br to 1 Mo", "OH*": "O to 1 Si"}, "along_the_path": {"before": {"eV_against_the_top_on_the_structures_mesh": -0.58, "parting_O1–H2_Å": 1.02, "forming_H2–Br4_Å": 2.15, "bonded": "O to 1 Si; Br to 1 Mo"}, "top": {"eV_against_the_top_on_the_structures_mesh": 0.0, "parting_O1–H2_Å": 2.63, "forming_H2–Br4_Å": 1.45, "bonded": "O to 1 Mo and 1 Si; Br to 1 Mo"}, "after": {"eV_against_the_top_on_the_structures_mesh": 0.0, "parting_O1–H2_Å": 2.99, "forming_H2–Br4_Å": 1.46, "bonded": "O to 1 Mo and 1 Si; Br to 1 Mo"}}, "at_the_top": {"bonds_to_the_slab_Å": {"O1–Si(s)": [1.77], "O1–Mo(s)": [2.43], "Br4–Mo(s)": [2.86]}, "own_bonds_Å": {"O1–H3": 0.98, "H2–Br4": 1.45}, "bader_charge_e": -0.76, "bader_charges_e": {"O1": -1.35, "H2": 0.15, "H3": 0.56, "Br4": -0.11}, "work_function_eV": {"clean": 4.7, "with_it": 4.36}, "d_band_centre_of_the_bonded_atoms_when_clean_eV": -0.28, "largest_move_of_a_slab_atom_Å": 0.08, "wavenumbers_cm-1": "107i 45 70 84 152 176 420 492 590 845 2363 3548", "structure_Å": "O1 0.00 0.00 1.32; H2 1.25 1.87 2.69; H3 -0.28 -0.92 1.53; Br4 0.71 3.16 2.32; Mo(s) 1.48 -0.19 -0.60; Si(s) -0.98 0.71 0.04; Mo(s) 0.60 2.88 -0.53"}}, "run_times": ["a search for a fragment's poses with the learned potential PET-MAD (75 atoms): 124 s on 16 vCPUs (AMD EPYC).", "a search for a step's saddles with the learned potential PET-MAD (76 atoms): 1,075 s on 16 vCPUs (AMD EPYC).", "rev-vdW-DF2 search for a saddle and its ends in our DFT code, with the learned potential PET-MAD choosing the steps, 2 runs (76 atoms): 598 to 1,563 s each on 16 vCPUs (AMD EPYC).", "rev-vdW-DF2 relaxation of a slab in our DFT code (72 atoms): 31 s on 16 vCPUs (AMD EPYC).", "rev-vdW-DF2 single point on a slab in our DFT code, with a search for lower electronic states, 3 runs (72 to 76 atoms): 19 to 393 s each on 16 vCPUs (AMD EPYC).", "r²SCAN+rVV10 single point on a slab in our DFT code, with a search for lower electronic states, 2 runs (72 to 76 atoms): 95 to 257 s each on 16 vCPUs (AMD EPYC).", "optB88-vdW single point on a slab in our DFT code, with a search for lower electronic states, 2 runs (72 to 76 atoms): 30 to 61 s each on 16 vCPUs (AMD EPYC).", "RPBE single point on a slab in our DFT code, with a search for lower electronic states, 2 runs (72 to 76 atoms): 39 to 61 s each on 16 vCPUs (AMD EPYC).", "searches for saddles and their ends with a learned potential, and not DFT (76 atoms): 38 s on one shared H100.", "rev-vdW-DF2 force constants of an adsorbate by finite differences in our DFT code (76 atoms): 355 s on 16 vCPUs (AMD EPYC)."]}